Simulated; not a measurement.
{"formula": "Pb2PdBr6", "space_group": "P2_1/c", "property": "surface energy and band edges", "of": {"face": "(1 0 0)", "termination": "Br, with Pb at 1.56 Å beneath it as cut"}, "method": {"name": "r²SCAN+rVV10 on a slab, with HSE06 for the band edges that are marked so", "program": "dft", "known_error": "In our tests on ten faces, ionisation energies were on average 0.4 eV off in HSE06 and 0.8 in r²SCAN, and up to 1.1 and 1.7 too low (MgO), and seven faces' affinities 0.3 and 0.4 eV off on average, and up to 0.9 and 1.2; the surface energy is untested."}, "notes": ["The cut breaks 7.3 Pb–Br (2.99 Å) bonds per nm², for the two new faces together.", "The slab is bare and stoichiometric. A learned potential (PET-OMat) chose its cut and starting positions, from which r²SCAN+rVV10 relaxed it, with its middle held. A reconstruction may have been missed.", "The remaining notes are on the crystal's structure and ground state.", "In our tests on compounds of Rh, Ir, Pd, Pt or Au with oxygen or a halogen, the gap in r²SCAN+rVV10 was typically 30 to 50% narrower than HSE06's, which may itself be too wide."], "caution": "Some of these results are doubtful; see the notes after them.", "structure": {"cell": {"a": 9.493, "b": 6.612, "c": 8.338, "beta": 90.5}, "sites": [["Pb", "4e", 0.2771, 0.0459, 0.6174], ["Pd", "2a", 0, 0, 0], ["Br", "4e", 0.0537, 0.193, 0.3453], ["Br", "4e", 0.2452, 0.6156, 0.4737], ["Br", "4e", 0.4418, 0.1466, 0.327]], "relaxed_in": "r²SCAN+rVV10", "starting_structure": "a calculated one from the Materials Project", "slab": {"atoms": 54, "thickness_A": 28.5, "surface_cell": {"a": 6.61, "b": 8.34, "gamma": 90.0}}}, "values": {"surface_energy_J_per_m2": 0.27, "ionisation_energy_eV": 6.64, "electron_affinity_eV": 5.3, "ionisation_energy_hse06_eV": 7.28, "electron_affinity_hse06_eV": 4.89, "gap_at_face_eV": 1.34, "tensile_surface_stress_averaged_over_directions_N_per_m": 0.5, "outer_atoms_move_out_from_slab_middle_A": {"Br": 0.42}}, "ground_state": {"method": "r²SCAN+rVV10", "program": "dft", "energy_above_hull_meV_per_atom": 1, "magnetic_order": "none"}, "notes_on_the_results": {"notes": ["The values leave out spin–orbit coupling, which takes the crystal's gap from 1.34 to 1.31 eV, and can move both band edges.", "Another cut of this face, which the learned potential puts about as low or lower, wasn't calculated to the end or failed a check."]}, "run_times": {"this_property": ["The learned potential PET-OMat, first guess at the structure, which DFT may not use (18 atoms): 11 s on 4 vCPUs (Intel Xeon).", "The learned potential PET-OMat, screening and relaxations of candidate slabs, 3 runs (at most 128 atoms): from 69 s (1 face) to 4.8 min (17 faces) on 16 vCPUs, summing to 7.2 min.", "r²SCAN+rVV10 relaxation in a fixed cell, 7 runs (cell with vacuum): from 29 s (36 atoms, 6 k-points, 7 steps) to 1.7 min (90 atoms, 4 k-points, 6 steps) on 16 vCPUs (AMD EPYC), summing to 5.5 min.", "r²SCAN+rVV10 single point, 9 runs (cell with vacuum): from 11 s (36 atoms, 4 k-points) to 48 s (90 atoms, 4 k-points) on 16 vCPUs (AMD EPYC), summing to 4.1 min.", "r²SCAN+rVV10 single point, 4 runs: from 19 s (18 atoms, 36 k-points) to 49 s (36 atoms, 4 k-points, cell with vacuum) on 4 vCPUs (AMD EPYC), summing to 1.8 min.", "r²SCAN+rVV10 single point with band energies, 4 runs: from 6 s (18 atoms, 36 k-points, bands at 1 k-point) to 1.8 min (90 atoms, 4 k-points, bands at 14 k-points, cell with vacuum) on 16 vCPUs (AMD EPYC), summing to 4.0 min.", "r²SCAN+rVV10 single point with band energies (18 atoms, 18 k-points, bands at 1 k-point): 18 s on 4 vCPUs (AMD EPYC).", "HSE06 single point with band energies (18 atoms, 36 k-points, bands at 7 k-points): 43 s on 32 vCPUs (Intel Xeon).", "HSE06 single point, 3 runs (4 k-points, cell with vacuum): from 47 s (36 atoms) to 2.7 min (54 atoms) on 16 vCPUs (AMD EPYC), summing to 4.4 min.", "Together these used 7.2 vCPU-hours.", "These runs were for 4 cuts of its faces together."]}}